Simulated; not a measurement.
{"formula": "Bi2MnF12", "space_group": "P1", "property": "orbital make-up of the electronic states", "method": {"name": "r²SCAN+U (U = 1.7 eV on Mn), with Löwdin's projections of the states", "program": "our DFT code", "known_error": "In our tests on eleven compounds of Cr to Ni, VASP's U, which acts on other orbitals than our DFT code's, gave the d states 1 to 9 points more of the valence edge, in one made the lowest empty state another band's, and moved the d states' centre up by up to 0.4 eV and the anion's p down by up to 0.6 in the five where those were compared, while another choice of orbitals often changes a share by 10 to 60% of itself."}, "notes": ["Our DFT code projects the states on free atoms' orbitals, made orthogonal by Löwdin's method, and our own script averages over energy, so counts and shares are approximate.", "A shell's centre is the mean energy of the middle 80% of its filled states, over all its element's atoms, and its marks are the means around their 10% and 90% points. Its count includes its share of the bonds, so a formally empty shell has one too.", "What a shell has below the lowest energy that is counted, as in the 2s bands of N, O and F, is left out, so its count can be short.", "Energies are from the valence-band top, and states are counted down to −12 eV, or −17 for Bi 6s. A shell may have gaps between its marks, so its centre is a mean and needn't be a level. Weight in a distant band can pull a mark far out, and the centre too.", "The U lowers the filled states of the shell that it acts on and raises the empty ones, so these figures depend on its size.", "The shares of the highest filled and the lowest empty state are means over any states that are degenerate with them. Those within 0.3 eV can differ, since a flatter band nearby can outweigh that state.", "The rest of the states lies in shells that aren't named, such as most elements' outer s, or in no orbital, as between the atoms. Most metals' empty p shells aren't projected on, so their neighbours' counts and shares take in part of that weight.", "These states are calculated without spin–orbit coupling, which would split Bi 6p.", "The remaining notes are on the crystal's structure and ground state.", "In our tests on five chlorides and bromides, the gap in r²SCAN with a U was up to 1.5 eV too narrow. We have tested no fluoride, whose gap may be several eV too narrow.", "r²SCAN+U can choose the wrong magnetic order, or give one to a crystal that really has none."], "caution": "The crystal's structure or ground state is in some doubt; see the notes after the results.", "values": {"filled_shells": {"Bi 6s": {"electrons_per_atom": 1.4, "centre_eV": -7.46, "lower_mark_eV": -9.0, "upper_mark_eV": -0.6}, "Bi 6p": {"electrons_per_atom": 0.9, "centre_eV": -3.73, "lower_mark_eV": -5.1, "upper_mark_eV": -1.1}, "Mn 3d": {"electrons_per_atom": 4.6, "centre_eV": -3.69, "lower_mark_eV": -5.1, "upper_mark_eV": -0.6}, "F 2p": {"electrons_per_atom": 5.5, "centre_eV": -2.14, "lower_mark_eV": -4.5, "upper_mark_eV": -0.6}}, "shares_within_0.3_eV_of_the_valence_band_top_percent": {"F 2p": 75, "Bi 6s": 12, "Mn 3d": 9, "Bi 6p": 3, "the rest": 2}, "shares_within_0.3_eV_of_the_conduction_band_bottom_percent": {"F 2p": 50, "Bi 6s": 30, "Mn 3d": 14, "Bi 6p": 3, "the rest": 4}, "shares_of_the_highest_filled_state_percent": {"F 2p": 71, "Bi 6s": 13, "Mn 3d": 11, "Bi 6p": 3, "the rest": 1}, "shares_of_the_lowest_empty_state_percent": {"F 2p": 47, "Bi 6s": 25, "Mn 3d": 20, "Bi 6p": 4, "the rest": 5}, "other_spins_edge_below_the_valence_band_top_eV": 0.04, "other_spins_edge_above_the_conduction_band_bottom_eV": 0.23, "top_and_bottom_have_opposite_spins": false}, "structure": {"cell": {"a": 5.171, "b": 5.176, "c": 8.285, "alpha": 101.7, "beta": 97.57, "gamma": 108.77}, "sites": [["Bi", "1a", 0, 0, 0], ["Bi", "1a", 0.3809, -0.0401, 0.6522], ["Mn", "1a", 0.7003, 0.5283, 0.3178], ["F", "1a", 0.0134, 0.7588, 0.7196], ["F", "1a", 0.0876, 0.6926, 0.4176], ["F", "1a", 0.1988, 0.7416, 0.0536], ["F", "1a", 0.2312, 0.2201, 0.5634], ["F", "1a", 0.3335, 0.3553, 0.2193], ["F", "1a", 0.3668, 0.208, 0.8892], ["F", "1a", 0.5128, 0.7297, 0.7919], ["F", "1a", 0.6026, 0.7725, 0.4848], ["F", "1a", 0.6736, 0.2853, 0.4384], ["F", "1a", 0.754, 0.796, 0.1992], ["F", "1a", 0.7855, 0.313, 0.1558], ["F", "1a", 0.7799, 0.2187, 0.7466]], "relaxed_in": "r²SCAN+U (U = 1.7 eV on Mn)", "starting_structure": "a calculated one from the Open Quantum Materials Database"}, "ground_state": {"method": "r²SCAN+U", "program": "our DFT code", "energy_above_hull_meV_per_atom": 28, "magnetic_order": "ferromagnetic", "kind_of_order_is_decided_in_this_method": false}, "notes_on_the_results": {"notes": ["The remaining notes are on the crystal's structure and ground state.", "The crystal's relaxation moved far from the starting structure.", "Learned potentials relaxed some other structures of this formula and put them higher, and DFT didn't calculate them, so one may still be lower.", "The magnetic order is undecided, since the lowest states are too close to rank with confidence.", "The gap depends on the order: in r²SCAN+U and on the same k-points, another state, with opposed spins and no net moment, has a gap that is 0.05 eV wider."]}, "run_times": {"this_property": ["Our DFT code, r²SCAN+U single point with density of states (15 atoms, 144 k-points, 1,008-point k-mesh for the density of states, spin-polarised): 3.4 min on 16 vCPUs (AMD EPYC)."]}}